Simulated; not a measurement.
{"title": "SiH₂Cl₂(g) → SiHCl₂* + H*, at the two atoms of one dimer (bare Si and bare Si) on Si₀.₇₅Ge₀.₂₅(001)-2×1, strained to the lattice of Si (−1.0%)", "sort": "dissociative adsorption", "process": "epitaxy on Si₀.₇₅Ge₀.₂₅ from the vapour, or its doping, pretreatment or contamination", "equation": "SiH₂Cl₂(g) → SiHCl₂* + H*", "surface": "Si₀.₇₅Ge₀.₂₅(001)-2×1, strained to the lattice of Si (−1.0%): rows of dimers, eight to a cell. It is clean. The site is the two atoms of one dimer (Si and Si), which are bare. In the equation, * marks a group on the surface.", "molecules": ["dichlorosilane"], "series": [{"series": "dissociative adsorption, as the crystal changes (reaction: SiH₂Cl₂(g) → SiHCl₂* + H*; face: (001)-2×1; cover of the other sites: none; strain: that of growth on Si; at the two atoms of one dimer (bare Si and bare Si))", "what_changes": "the crystal", "here": "Si₀.₇₅Ge₀.₂₅"}, {"series": "dissociative adsorption, as the reaction changes (crystal: Si₀.₇₅Ge₀.₂₅; face: (001)-2×1; cover of the other sites: none; strain: that of growth on Si; at the two atoms of one dimer (bare Si and bare Si))", "what_changes": "the reaction", "here": "SiH₂Cl₂(g) → SiHCl₂* + H*"}, {"series": "dissociative adsorption, as the site's atoms change (reaction: SiH₂Cl₂(g) → SiHCl₂* + H*; crystal: Si₀.₇₅Ge₀.₂₅; face: (001)-2×1; cover of the other sites: none; site: the two atoms of one dimer; strain: that of growth on Si)", "what_changes": "the site's atoms", "here": "at the two atoms of one dimer (bare Si and bare Si)"}, {"series": "dissociative adsorption, as the strain changes (reaction: SiH₂Cl₂(g) → SiHCl₂* + H*; crystal: Si₀.₇₅Ge₀.₂₅; face: (001)-2×1; cover of the other sites: none; at the two atoms of one dimer (bare Si and bare Si))", "what_changes": "the strain", "here": "that of growth on Si"}], "method": {"slab": "The slab has 7 atomic layers, and was built, before its strain, at the weighted mean of the r²SCAN+rVV10 lattice constants of Si and Ge. Its atoms are in one fixed random arrangement, apart from the site's, and other arrangements would give other values. Its lowest two layers are held, as is the underside's ending of H. The top's reconstruction and cover were chosen, and weren't tested against others. For this record DFT relaxed all but the 64 held atoms of the slab's 144 (Ge₂₇Si₈₅H₃₂), in a periodic cell of 15.37 by 15.37 Å at 90° (2.36 nm²) that is 25 Å high.", "dft": "Plane-wave PAW DFT in our DFT code, with a cutoff of 510 eV (around which the plane waves fade out), the single k-point (0.25, 0.25), Gaussian smearing of 0.02 eV and a dipole correction. Each gas is one molecule in a box, at the same cutoff. Structures were converged on r²SCAN+rVV10's own forces, to 0.03 eV/Å unless a doubt says otherwise, by our optimiser, in which a learned potential only chooses the next point. Each energy is then a single point with a search for lower electronic states, magnetic ones included. The values in HSE06-D3(BJ), rev-vdW-DF2 and RPBE are such single points on r²SCAN+rVV10's structures, and not those methods' own minima or saddles. RPBE has no dispersion term, so can put a state that dispersion binds, as it does a large adsorbed molecule, far too high.", "search": "Paths were searched with the potential PET-MAD (PET-MAD-S 1.6, learned from r²SCAN without spin), with D3(BJ) added. From 2 choices of reacting atoms it relaxed 210 poses with the bonds half made, tried to climb from 24 of them to saddles, and drove the bonds from 20 other starts, and found 12 paths, repeats included. Some of those tries were on this slab with its other bare atoms of group IV capped by H, since the potential can let them catch the fragments. A saddle from there was only a first guess on the bare slab. One of the lowest paths was then tried in DFT. Each saddle has a negative curvature in DFT, and was followed down on both sides. A lower path, or another reaction altogether, may exist. Any barrier between the gas and the path's start wasn't searched for in DFT.", "zero_point_terms": "They are harmonic, from the vibrations of 11 atoms at and around the reacting bonds, with all the others held. Each is for r²SCAN+rVV10's own states, and needn't suit a method whose value is between others.", "warnings": "The optimiser's points go through the program's interface for dynamics, which can warn of a trajectory's energy whenever the search jumps to an unrelated structure. A real change of electronic state at a given structure shows against its single point, and is then listed as a doubt."}, "known_errors": ["This sort of step missed our check against measurements. Against 3 measured activation energies of hydrides' and HCl's sticking on Si(001) and Ge(001), with zero-point terms added and the lowest of our mechanisms for each, r²SCAN+rVV10 was off by 0.33 eV on average (98% of their mean size), and too low in each. On the same structures the error was 0.26 eV (77%) in HSE06-D3(BJ), 0.21 eV (62%) in rev-vdW-DF2, 0.19 eV (57%) in RPBE. An apparent activation energy of sticking is only a rough measure of the saddle's energy from the gas.", "In 94 random steps of this kind, a second search with two to four times the tries found a path more than 0.1 eV lower, or one with no barrier, in 6, where barriers averaged 1.0 eV. Six slower ones hadn't ended, and neither search can find a mechanism that wasn't among its routes.", "On our structures, mostly of non-metals, VASP's single points repeated 133 of r²SCAN+rVV10's barriers to 0.008 eV on average (1% of their mean size), and 159 reaction energies to 0.012 eV (1%). A finer k-mesh moved such values by under 0.01 eV on average (under 1%), and by 0.17 eV at most.", "Energies are electronic ones, extrapolated to no smearing, with no zero-point, thermal or entropy terms and no spin–orbit coupling. They hold for this slab and coverage, and the slab's size wasn't varied for this case."], "reacting_bonds": {"site_and_mechanism": "SiHCl₂ goes to a surface Si atom and H to the other", "bonds_to_form": ["Si145–Si12", "H148–Si11"], "bonds_to_break": ["Si145–H148"]}, "outcome": "One saddle was found on the path.", "values": [{"quantity": "barrier", "definition": "The energy of the saddle less that of the path's start.", "eV": {"r²SCAN+rVV10": 0.32, "HSE06-D3(BJ)": 0.36, "rev-vdW-DF2": 0.36, "RPBE": 0.32}, "agreement": "The slab's 3 methods with dispersion span 0.04 eV, or 12% of r²SCAN+rVV10's value.", "zero_point_term_to_add_eV": {"r²SCAN+rVV10": -0.01}}, {"quantity": "saddle's energy from the gas", "definition": "The energy of the saddle less that of the reactants apart. It's negative where the saddle lies below the gas's level.", "eV": {"r²SCAN+rVV10": -0.08, "HSE06-D3(BJ)": -0.22, "rev-vdW-DF2": -0.01, "RPBE": 0.59}, "agreement": "The slab's 3 methods with dispersion agree on the sign, and span 0.21 eV. RPBE, without dispersion, has the opposite sign to r²SCAN+rVV10.", "zero_point_term_to_add_eV": {"r²SCAN+rVV10": -0.01}}, {"quantity": "reverse barrier", "definition": "The energy of the saddle less that of the path's end.", "eV": {"r²SCAN+rVV10": 2.33, "HSE06-D3(BJ)": 2.34, "rev-vdW-DF2": 2.18, "RPBE": 2.09}, "agreement": "The slab's 3 methods with dispersion span 0.16 eV, or 7% of r²SCAN+rVV10's value.", "zero_point_term_to_add_eV": {"r²SCAN+rVV10": -0.03}}, {"quantity": "largest rise", "definition": "Each method's own largest rise from one state to a later one, between the reactants and the products, among the states that it calculated. In r²SCAN+rVV10 it's from the path's start to the saddle.", "eV": {"r²SCAN+rVV10": 0.32, "HSE06-D3(BJ)": 0.36, "rev-vdW-DF2": 0.36, "RPBE": 0.59}, "agreement": "The slab's 3 methods with dispersion span 0.04 eV, or 12% of r²SCAN+rVV10's value.", "zero_point_term_to_add_eV": {"r²SCAN+rVV10": -0.01}}, {"quantity": "adsorption energy", "definition": "The energy of the path's start less that of the reactants apart. It's negative where the gas binds, before it reacts. Only places near the reacting sites were searched.", "eV": {"r²SCAN+rVV10": -0.41, "HSE06-D3(BJ)": -0.58, "rev-vdW-DF2": -0.37, "RPBE": 0.27}, "agreement": "The slab's 3 methods with dispersion agree on the sign, and span 0.21 eV, or 51% of r²SCAN+rVV10's value. RPBE, without dispersion, has the opposite sign to r²SCAN+rVV10.", "zero_point_term_to_add_eV": {"r²SCAN+rVV10": 0.0}}, {"quantity": "reaction energy", "definition": "The energy of the path's end less that of the reactants apart. It's negative where the step releases energy. The product is the minimum in which this path ends, and may not be the lowest.", "eV": {"r²SCAN+rVV10": -2.41, "HSE06-D3(BJ)": -2.56, "rev-vdW-DF2": -2.19, "RPBE": -1.5}, "agreement": "The slab's 3 methods with dispersion agree on the sign, and span 0.37 eV, or 15% of r²SCAN+rVV10's value. RPBE, without dispersion, has the same sign as r²SCAN+rVV10.", "zero_point_term_to_add_eV": {"r²SCAN+rVV10": 0.02}}], "rate_constants": {"about": "log₁₀ of rates in s⁻¹ over one saddle at one site, by harmonic transition-state theory. Each takes its method's energies, and r²SCAN+rVV10's quantum vibrations of the atoms that the zero-point terms cover, with those under 50 cm⁻¹ raised to that. The spread is that of the methods with dispersion. It isn't the whole error, since tunnelling, other paths, anharmonic motion and the other atoms' entropy are left out. None is given where a barrier is too low for the theory, or from a molecule that the method binds by under 3kT. They haven't been checked against measurements, and aren't rates of growth or etching.", "tables": [{"of": "From the gas over the saddle. It's for a free site and an ideal gas at 1 Torr, and holds while adsorbed molecules mostly desorb again. None is given where they would mostly fill the site.", "rates": [{"celsius": 400, "log10_per_second": {"r²SCAN+rVV10": 1.6, "HSE06-D3(BJ)": 2.7, "rev-vdW-DF2": 1.1, "RPBE": -3.4}, "spread_in_decades": 1.6}, {"celsius": 600, "log10_per_second": {"r²SCAN+rVV10": 1.7, "HSE06-D3(BJ)": 2.5, "rev-vdW-DF2": 1.3, "RPBE": -2.2}, "spread_in_decades": 1.2}, {"celsius": 800, "log10_per_second": {"r²SCAN+rVV10": 1.7, "HSE06-D3(BJ)": 2.4, "rev-vdW-DF2": 1.4, "RPBE": -1.4}, "spread_in_decades": 1.0}, {"celsius": 1000, "log10_per_second": {"r²SCAN+rVV10": 1.8, "HSE06-D3(BJ)": 2.4, "rev-vdW-DF2": 1.5, "RPBE": -0.9}, "spread_in_decades": 0.9}]}, {"of": "From the path's start over the saddle. The molecule can desorb instead, so this doesn't rank gases by how readily they react.", "rates": [{"celsius": 400, "log10_per_second": {"r²SCAN+rVV10": 9.9, "HSE06-D3(BJ)": 9.6, "rev-vdW-DF2": 9.6, "RPBE": null}, "spread_in_decades": 0.3}, {"celsius": 600, "log10_per_second": {"r²SCAN+rVV10": 10.4, "HSE06-D3(BJ)": 10.2, "rev-vdW-DF2": 10.2, "RPBE": null}, "spread_in_decades": 0.2}, {"celsius": 800, "log10_per_second": {"r²SCAN+rVV10": 10.7, "HSE06-D3(BJ)": 10.6, "rev-vdW-DF2": 10.6, "RPBE": null}, "spread_in_decades": 0.1}, {"celsius": 1000, "log10_per_second": {"r²SCAN+rVV10": 11.0, "HSE06-D3(BJ)": 10.8, "rev-vdW-DF2": 10.8, "RPBE": null}, "spread_in_decades": 0.2}]}, {"of": "Backwards from the path's end over the saddle.", "rates": [{"celsius": 400, "log10_per_second": {"r²SCAN+rVV10": -4.0, "HSE06-D3(BJ)": -4.1, "rev-vdW-DF2": -3.0, "RPBE": -2.3}, "spread_in_decades": 1.1}, {"celsius": 600, "log10_per_second": {"r²SCAN+rVV10": -0.1, "HSE06-D3(BJ)": -0.1, "rev-vdW-DF2": 0.8, "RPBE": 1.3}, "spread_in_decades": 0.9}, {"celsius": 800, "log10_per_second": {"r²SCAN+rVV10": 2.4, "HSE06-D3(BJ)": 2.4, "rev-vdW-DF2": 3.1, "RPBE": 3.5}, "spread_in_decades": 0.7}, {"celsius": 1000, "log10_per_second": {"r²SCAN+rVV10": 4.1, "HSE06-D3(BJ)": 4.1, "rev-vdW-DF2": 4.7, "RPBE": 5.1}, "spread_in_decades": 0.6}]}]}, "notes": ["HSE06-D3(BJ)'s values are less sure, since the program warned of the surface before the step, the path's start, the saddle and the path's end (dispersion reference change)."], "states": {"about": "All of these are r²SCAN+rVV10's, unless a key names another method. An atom's number is its place in the cell, and a bonded neighbour is any atom within about 1.3 times the sum of the covalent radii, which at a saddle can be a mere contact. Energies count from the surface before the step, with any arriving gas far away. An imaginary wavenumber is from DFT's curvature along a direction that the optimiser's model gave, so its size is a lower limit. Stiff vibrations are the harmonic ones above 1300 cm⁻¹, of the atoms around the reacting bonds alone. Bader's charges are left out where their basins were doubtful, and on a slab with covalent bonds between like atoms, where their signs can mislead. Löwdin's are on another scale, and are too positive by the electrons that their orbitals miss, as their mean shows. A slab's gap and edges are those of the whole thin slab at its k-points, surface states and underside included, so they aren't the material's own. Those points omit Γ, so they can overstate even the slab's gap, and serve only to compare states. Where a molecule has no bound empty level, its LUMO is a state of its box. The dipole is the whole cell's, and is positive where its positive end is on top.", "in_order": [{"state": "the surface before the step", "is": "a minimum", "bonded_neighbours_Å": {"Si11": "Si27 2.32, Si12 2.33, Ge23 2.36", "Si12": "Si11 2.33, Si28 2.38, Si24 2.38"}, "loewdin_charges_e": {"Si11": 0.25, "Si12": -0.13, "mean of all atoms": 0.04}, "gap_eV": {"r²SCAN+rVV10": 0.7, "HSE06-D3(BJ)": 1.08}, "band_edges_from_the_vacuum_eV": {"r²SCAN+rVV10": {"highest_filled": -5.34, "lowest_empty": -4.65}, "HSE06-D3(BJ)": {"highest_filled": -5.5, "lowest_empty": -4.42}}, "dipole_e_Å": -0.27}, {"state": "the arriving gas", "is": "a molecule of SiH₂Cl₂", "lengths_Å": {"Si145–H148": 1.47}, "stiff_vibrations_per_cm": [2268, 2280], "bonded_neighbours_Å": {"Si145": "H148 1.47, H149 1.47, Cl146 2.04, Cl147 2.04", "H148": "Si145 1.47"}, "loewdin_charges_e": {"Si145": 0.97, "H148": -0.08, "mean of all atoms": 0.07}, "homo_lumo_gap_eV": {"r²SCAN+rVV10": 7.38, "HSE06-D3(BJ)": 8.03}}, {"state": "the path's start", "is": "a minimum", "energy_eV": -0.41, "lengths_Å": {"Si145–Si12": 4.65, "H148–Si11": 1.91, "Si145–H148": 1.53}, "stiff_vibrations_per_cm": [1891, 2274], "bonded_neighbours_Å": {"Si11": "Si27 2.34, Si12 2.37, Ge23 2.38", "Si12": "Si11 2.37, Si28 2.38, Si24 2.39", "Si145": "H149 1.47, H148 1.53, Cl147 2.02, Cl146 2.03", "H148": "Si145 1.53"}, "loewdin_charges_e": {"Si11": 0.24, "Si12": -0.15, "Si145": 0.99, "H148": -0.1, "mean of all atoms": 0.04}, "gap_eV": {"r²SCAN+rVV10": 0.72, "HSE06-D3(BJ)": 1.1}, "dipole_e_Å": -0.14}, {"state": "the saddle", "is": "a saddle", "energy_eV": -0.08, "lengths_Å": {"Si145–Si12": 3.03, "H148–Si11": 1.7, "Si145–H148": 1.61}, "angles_deg": {"H148–Si145–Si12": 76, "Si145–H148–Si11": 123}, "imaginary_wavenumber_per_cm": 170, "stiff_vibrations_per_cm": [1612, 2226], "bonded_neighbours_Å": {"Si11": "H148 1.70, Si27 2.34, Si12 2.38, Si145 2.91, Ge23 2.39", "Si12": "Si28 2.37, Si24 2.37, Si11 2.38", "Si145": "H149 1.48, H148 1.61, Cl147 2.04, Cl146 2.04, Si11 2.91", "H148": "Si145 1.61, Si11 1.70"}, "loewdin_charges_e": {"Si11": 0.25, "Si12": -0.18, "Si145": 0.96, "H148": -0.08, "mean of all atoms": 0.04}, "gap_eV": {"r²SCAN+rVV10": 0.72, "HSE06-D3(BJ)": 1.1}, "dipole_e_Å": -0.11}, {"state": "the path's end", "is": "a minimum", "energy_eV": -2.41, "lengths_Å": {"Si145–Si12": 2.33, "H148–Si11": 1.49, "Si145–H148": 4.0}, "stiff_vibrations_per_cm": [2157, 2236], "bonded_neighbours_Å": {"Si11": "H148 1.49, Si27 2.35, Si12 2.40, Ge23 2.39", "Si12": "Si145 2.33, Si28 2.35, Si24 2.35, Si11 2.40", "Si145": "H149 1.48, Cl146 2.06, Cl147 2.07, Si12 2.33", "H148": "Si11 1.49"}, "loewdin_charges_e": {"Si11": 0.18, "Si12": -0.01, "Si145": 0.8, "H148": -0.04, "mean of all atoms": 0.04}, "gap_eV": {"r²SCAN+rVV10": 0.75, "HSE06-D3(BJ)": 1.13}, "dipole_e_Å": -0.24}]}, "structures": {"about": "Positions in Å of the reacting groups and the atoms that hold them, with the vacuum along +z. The slab is periodic in its plane, so two bonded atoms may be printed a cell apart. The minima and saddles are r²SCAN+rVV10's.", "the path's start": "Si11 8.72 7.74 14.81; Si12 11.00 7.69 15.45; Ge23 7.80 5.69 14.03; Si24 11.43 5.87 13.97; Si27 7.87 9.73 13.92; Si28 11.44 9.49 13.94; Si145 6.75 8.15 17.28; Cl146 6.01 6.30 17.63; Cl147 7.11 9.14 19.01; H148 8.11 7.93 16.61; H149 5.87 8.92 16.39", "the saddle": "Si11 8.64 7.74 14.86; Si12 10.97 7.69 15.36; Ge23 7.80 5.67 14.01; Si24 11.44 5.83 13.97; Si27 7.86 9.75 13.94; Si28 11.44 9.52 13.94; Si145 9.08 7.80 17.73; Cl146 9.92 6.00 18.18; Cl147 10.09 9.52 18.15; H148 8.09 7.81 16.46; H149 7.92 7.87 18.64", "the path's end": "Si11 8.38 7.73 15.16; Si12 10.78 7.67 15.10; Ge23 7.81 5.72 14.00; Si24 11.41 5.77 13.86; Si27 7.86 9.69 13.96; Si28 11.44 9.57 13.90; Si145 11.87 7.50 17.16; Cl146 12.25 5.51 17.55; Cl147 13.67 8.50 17.06; H148 7.92 7.74 16.58; H149 11.16 8.04 18.34"}, "run_times": ["relaxations with the learned potential PET-MAD and D3(BJ) (144 atoms): 29 s on 8 vCPUs (Intel Xeon).", "r²SCAN+rVV10 relaxation in our DFT code, with the learned potential PET-MAD choosing the steps, 6 runs (144 to 149 atoms): 51 to 170 s each on 16 vCPUs (AMD EPYC).", "r²SCAN+rVV10 single point in our DFT code, with a search for lower electronic states, 9 runs (144 to 149 atoms): 150 to 186 s each on 16 vCPUs (AMD EPYC).", "search for the step's paths with the learned potential PET-MAD and D3(BJ), 2 runs (149 to 163 atoms): 2,479 to 4,892 s each on 16 vCPUs (AMD EPYC).", "r²SCAN+rVV10 relaxation of a molecule in our DFT code, with the learned potential PET-MAD choosing the steps (5 atoms): 17 s on 8 vCPUs (AMD EPYC).", "r²SCAN+rVV10 single point of a molecule in our DFT code, with a search for lower electronic states (5 atoms): 21 s on 8 vCPUs (AMD EPYC).", "r²SCAN+rVV10 search for saddles and their ends in our DFT code, with the learned potential PET-MAD choosing the steps (149 atoms): 833 s on 16 vCPUs (AMD EPYC).", "rev-vdW-DF2 single point of a molecule in our DFT code, with a search for lower electronic states (5 atoms): 11 s on 8 vCPUs (AMD EPYC).", "RPBE single point of a molecule in our DFT code, with a search for lower electronic states (5 atoms): 7 s on 8 vCPUs (AMD EPYC).", "HSE06-D3(BJ) single point of a molecule in our DFT code, with a search for lower electronic states (5 atoms): 16 s on 8 vCPUs (AMD EPYC).", "rev-vdW-DF2 single point in our DFT code, with a search for lower electronic states (144 atoms): 76 s on 16 vCPUs (AMD EPYC).", "RPBE single point in our DFT code, with a search for lower electronic states (144 atoms): 64 s on 16 vCPUs (AMD EPYC).", "HSE06-D3(BJ) single point in our DFT code, with a search for lower electronic states (144 atoms): 23 s on one H200.", "rev-vdW-DF2 single points on 3 structures in our DFT code, with a search for lower electronic states (149 atoms): 222 s on 16 vCPUs (AMD EPYC).", "RPBE single points on 3 structures in our DFT code, with a search for lower electronic states (149 atoms): 173 s on 16 vCPUs (AMD EPYC).", "HSE06-D3(BJ) single points on 3 structures in our DFT code, with a search for lower electronic states (149 atoms): 71 s on one H200.", "r²SCAN+rVV10 force constants by finite differences in our DFT code, 4 runs (144 to 149 atoms): 412 to 1,035 s each on 16 vCPUs (AMD EPYC).", "r²SCAN+rVV10 force constants by finite differences in our DFT code (5 atoms): 58 s on 8 vCPUs (AMD EPYC)."]}